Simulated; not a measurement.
{"title": "First ligand exchange, on α-cristobalite SiO₂(101) with 4.9 NH₂ per nm²: InMe₃ binds at N–H and loses Me as CH₄", "sort": "first ligand exchange", "process": "Steps of this sort occur in a precursor's half-cycle of atomic layer deposition. These molecules and this surface are one of many combinations that were calculated for comparison, and need not be a working process.", "equation": "N–H* + InMe₃ → N–InMe₂* + CH₄", "notation": "A star marks what is bound to the surface. Me is methyl.", "surface": "α-cristobalite SiO₂(101) with 4.9 NH₂ per nm²", "molecules": ["InMe₃, trimethylindium (TMIn)", "CH₄, methane"], "series": [{"series": "on several surfaces: InMe₃ binds at X–H and loses Me as CH₄", "what_changes": "the surface", "here": "α-cristobalite SiO₂(101) with 4.9 NH₂ per nm²"}, {"series": "on α-cristobalite SiO₂(101) with 4.9 NH₂ per nm²: MMe₃ binds at N–H and loses Me as CH₄", "what_changes": "the central atom M", "here": "In"}], "method": {"slab": "The slab was cut from the bulk crystal, with two sheets of tetrahedra. Its lowest layers are held at the bulk's places, and their cut bonds are capped with H. Its top was annealed with the learned potential PET-MAD-S 1.6, and r²SCAN+rVV10 then chose among several forms. The cell has r²SCAN+rVV10's own lattice constants. Its top sheet keeps the crystal's tilts. In r²SCAN+rVV10 another pattern of tilts is lower, by 9 meV for each NH₂. For this record DFT relaxed all but the 40 held atoms of the slab's 120 (Si₃₂N₈H₂₄O₅₆), in a periodic cell of 12.86 by 12.86 Å at 99° (1.63 nm²) that is 25 Å high. Any DFT that went into making the slab beforehand, as for its lattice constants, was done in our DFT code, another plane-wave PAW code.", "dft": "Plane-wave PAW DFT in VASP 6.6.1, with a cutoff of 500 eV, the Γ point alone, Gaussian smearing of 0.01 eV and a dipole correction. Each gas is one molecule in a box, at the same cutoff. The PAW datasets are VASP's C_GW_new, H_GW, In_d, N_GW_new, O_GW_new and Si, whose projectors are applied in real space on slabs. Structures were converged on r²SCAN+rVV10's own forces, to 0.03 eV/Å unless a doubt says otherwise, by our optimiser, in which a learned potential only chooses the next point. Each energy is then a single point from a fresh start, with its total moment held at a whole number. Where a closed shell on a slab had orbitals that polarise easily, or a narrow gap, a start with opposed moments was tried too, and a triplet if that won, if the gap was narrow or, in r²SCAN+rVV10, if one atom had filled and empty levels close together. A molecule with a small gap was tried at other total moments. Other methods began from r²SCAN+rVV10's moments, and on a slab kept an open shell's total. The lowest state is given, and that search can miss a lower one. The values in HSE06-D3(BJ), rev-vdW-DF2 and RPBE are such single points on r²SCAN+rVV10's structures, and not those methods' own minima or saddles. RPBE has no dispersion term, so can put a state that dispersion binds, as it does a large adsorbed molecule, far too high. Short launches in RPBE start each run, seed its spins, and print the charges of r²SCAN+rVV10's orbitals, which they then hold still. Their energies and forces, of which VASP can warn, aren't used.", "search": "Paths were searched with the potential PET-MAD (PET-MAD-S 1.6, learned from r²SCAN without spin), with D3(BJ) added. From 16 choices of reacting atoms it relaxed 220 poses with the bonds half made, tried to climb from 32 of them to saddles, and drove the bonds from 20 other starts, and found 50 paths, repeats included. The choices were of these sorts: at an NH₂ bonded to one Si, with that group's own hydrogen; at an NH₂ bonded to one Si, with the proton of a neighbour, an NH₂ bonded to one Si; at an NH₂ bonded to one Si, with that group's own hydrogen, from a start that also touches an NH₂ bonded to one Si. A second learned potential made 183 further searches for saddles and relaxed 200 poses of the adsorbed gas. The path that is given began as the second potential's proposal. 9 of the lowest paths were then tried in DFT. The record gives one that runs downhill from the gas if there is one, and otherwise the lowest, preferring those without side reactions. Each saddle has a negative curvature in DFT, and was followed down on both sides. A lower path, or another reaction altogether, may exist. Any barrier between the gas and the path's start wasn't searched for in DFT.", "clusters": "A value “on a cluster” is the slab's in HSE06-D3(BJ), plus the named method's less HSE06-D3(BJ)'s on C3H24InN3Si3, which is cut from each structure around the reacting atoms, with H on its 9 cut bonds. A gas is its own cluster. Those runs are PySCF's, all-electron and scalar-relativistic (X2C), with density fitting and no counterpoise correction. The functionals are in x2c-TZVPPall with added diffuse functions, and the VV10 and rVV10 terms are evaluated on densities that were converged without them. CCSD(T) is on restricted Hartree–Fock orbitals in x2c-TZVPPall, with a frozen core, and without the empty natural orbitals that MP2 and HSE06 hardly fill. MP2 adds those orbitals and the step to x2c-QZVPPall with diffuse functions, without extrapolating. Whatever the cluster leaves out, such as most of a molecule's binding by dispersion, stays the hybrid's. As a test of the cut, the change from r²SCAN+rVV10 to HSE06-D3(BJ) in the barrier differs by 0.02 eV between cluster and slab, or 1% of that value. In six other cases, ωB97M-V's values on a cluster lay a mean 0.07 eV (6%) from its values on the whole slab in our DFT code, mostly binding more, and 0.19 eV (25%) for one adsorption.", "zero_point_terms": "They are harmonic, from the vibrations of 15 atoms at and around the reacting bonds, with all the others held. Each is for r²SCAN+rVV10's own states, and needn't suit a method whose value is between others. None is given for a value whose free molecule isn't wholly among those atoms. DFT's are from central differences of 0.03 Å, which soften the turning of an X–H, so that a free H₂'s or HF's reads up to about 200i cm⁻¹. "}, "known_errors": ["This sort of step missed our check against measurements. Against 4 measured apparent activation energies, of silanes with silica's OH and of water with Al–CH₃, with zero-point terms added, r²SCAN+rVV10 was off by 0.27 eV on average (31% of their mean size), and too low in 2. On the same structures the error was 0.26 eV (30%) in HSE06-D3(BJ), 0.28 eV (33%) in rev-vdW-DF2, 0.48 eV (56%) in RPBE. Of 5 differences over 0.3 eV between those cases, r²SCAN+rVV10 had the right sign in 3, and was off by 0.45 eV (55%) on average. One reference was measured in supercritical CO₂, and one is our slope through two measured rates. No barrier of a metal precursor, or on a nitride, was checked. As a rough test of energies, one molecule's ligand exchanges in r²SCAN+rVV10 released this share of a whole cycle's measured heat, which includes the film's condensation: 72% for Al₂O₃. These checks, and any counts of repeated searches, are from calculations in our DFT code, another code. On our DFT code's structures for 81 cases, VASP's barriers and energies differed from that code's by a mean 0.016 eV in r²SCAN+rVV10 (1.4% of their mean size), by 0.009 eV or less in HSE06-D3(BJ) and RPBE (under 1%), and by 0.031 eV in rev-vdW-DF2 (3%). In the 38 quickest of 64 cases that were repeated whole, r²SCAN+rVV10's values differed by a median 0.013 eV (1%). But three of those searches ended with another path or site, and had values up to fourfold, or 1.5 eV, apart.", "In 97 random steps of this kind, searched with one potential, a second search with twice the tries found a path more than 0.1 eV lower, or one with no barrier, in 16, where barriers averaged 0.9 eV. Three slower ones hadn't ended, and neither search can find a mechanism that wasn't among its routes.", "In our DFT code, a finer k-mesh moved barriers and reaction energies by under 0.01 eV on average (under 1%), and by 0.17 eV at most.", "Energies are electronic ones, extrapolated to no smearing, with no zero-point, thermal or entropy terms and no spin–orbit coupling. They hold for this slab and coverage, and the slab's size wasn't varied for this case."], "reacting_bonds": {"site_and_mechanism": "at an NH₂ bonded to one Si, with that group's own hydrogen, from a start that also touches an NH₂ bonded to one Si (as the search began, since a pair that it drew together doesn't meet on the path)", "bonds_to_form": ["H117–C122", "In121–N109"], "bonds_to_break": ["N109–H117", "In121–C122"], "pairs_that_the_search_drew_together": ["In121–N97"]}, "outcome": "One saddle was found on the path.", "values": [{"quantity": "barrier", "definition": "The energy of the saddle less that of the adsorbed complex. The path itself starts 0.28 eV above the latter, and no barrier between those two was calculated.", "eV": {"r²SCAN+rVV10": 1.26, "CCSD(T) on a cluster": 1.52, "HSE06-D3(BJ)": 1.38, "rev-vdW-DF2": 1.26, "RPBE": 1.41, "ωB97M-V on a cluster": 1.52}, "agreement": "The slab's 3 methods with dispersion span 0.12 eV, or 10% of r²SCAN+rVV10's value.", "zero_point_term_to_add_eV": {"r²SCAN+rVV10": -0.13}}, {"quantity": "saddle's energy from the gas", "definition": "The energy of the saddle less that of the reactants apart. It's negative where the saddle lies below the gas's level.", "eV": {"r²SCAN+rVV10": 0.12, "CCSD(T) on a cluster": 0.31, "HSE06-D3(BJ)": 0.2, "rev-vdW-DF2": 0.26, "RPBE": 1.2, "ωB97M-V on a cluster": 0.34}, "agreement": "The slab's 3 methods with dispersion agree on the sign, and span 0.14 eV, or 117% of r²SCAN+rVV10's value. RPBE, without dispersion, has the same sign as r²SCAN+rVV10."}, {"quantity": "reverse barrier", "definition": "The energy of the saddle less that of the path's end.", "eV": {"r²SCAN+rVV10": 1.58, "CCSD(T) on a cluster": 1.75, "HSE06-D3(BJ)": 1.6, "rev-vdW-DF2": 1.55, "RPBE": 1.46, "ωB97M-V on a cluster": 1.72}, "agreement": "The slab's 3 methods with dispersion span 0.05 eV, or 3% of r²SCAN+rVV10's value.", "zero_point_term_to_add_eV": {"r²SCAN+rVV10": -0.1}}, {"quantity": "adsorption energy", "definition": "The energy of the adsorbed complex less that of the reactants apart. It's negative where the gas binds, before it reacts. Only places near the reacting sites were searched.", "eV": {"r²SCAN+rVV10": -1.15, "CCSD(T) on a cluster": -1.21, "HSE06-D3(BJ)": -1.18, "rev-vdW-DF2": -1.0, "RPBE": -0.21, "ωB97M-V on a cluster": -1.19}, "agreement": "The slab's 3 methods with dispersion agree on the sign, and span 0.18 eV, or 16% of r²SCAN+rVV10's value. RPBE, without dispersion, has the same sign as r²SCAN+rVV10."}, {"quantity": "reaction energy", "definition": "The energy of the products apart less that of the reactants apart. It's negative where the step releases energy. The surface after was relaxed from this path's end, and may not be in its lowest form.", "eV": {"r²SCAN+rVV10": -1.25, "CCSD(T) on a cluster": -1.23, "HSE06-D3(BJ)": -1.17, "rev-vdW-DF2": -1.09, "RPBE": -0.39, "ωB97M-V on a cluster": -1.17}, "agreement": "The slab's 3 methods with dispersion agree on the sign, and span 0.16 eV, or 13% of r²SCAN+rVV10's value. RPBE, without dispersion, has the same sign as r²SCAN+rVV10."}, {"quantity": "reaction energy to the lowest product found", "definition": "The same equation's energy, to the lowest product of a separate search over sites and conformers, which a learned potential proposed and DFT relaxed. No path to that product was calculated. This case's series take this value. Its route or site, before it relaxed: at an NH₂ bonded to one Si, with the proton of a neighbour, an NH₂ bonded to one Si. In it N99 is bonded to H103, H116, Si75 and In121; N112 is bonded to H120, Si84 and In121; H116 is bonded to N99; In121 is bonded to N112, C126, C130 and N99.", "eV": {"r²SCAN+rVV10": -1.42, "HSE06-D3(BJ)": -1.38, "rev-vdW-DF2": -1.26, "RPBE": -0.64}, "agreement": "The slab's 3 methods with dispersion agree on the sign, and span 0.16 eV, or 11% of r²SCAN+rVV10's value. RPBE, without dispersion, has the same sign as r²SCAN+rVV10."}, {"quantity": "reaction energy before anything leaves", "definition": "The energy of the path's end less that of the reactants apart.", "eV": {"r²SCAN+rVV10": -1.47, "CCSD(T) on a cluster": -1.44, "HSE06-D3(BJ)": -1.4, "rev-vdW-DF2": -1.29, "RPBE": -0.26, "ωB97M-V on a cluster": -1.39}, "agreement": "The slab's 3 methods with dispersion agree on the sign, and span 0.18 eV, or 12% of r²SCAN+rVV10's value. RPBE, without dispersion, has the same sign as r²SCAN+rVV10."}, {"quantity": "desorption energy of what leaves", "definition": "The energy of the products apart less that of the path's end. It includes the surface's relaxation afterwards, and no barrier to it was searched for.", "eV": {"r²SCAN+rVV10": 0.22, "CCSD(T) on a cluster": 0.22, "HSE06-D3(BJ)": 0.23, "rev-vdW-DF2": 0.21, "RPBE": -0.13, "ωB97M-V on a cluster": 0.22}, "agreement": "The slab's 3 methods with dispersion agree on the sign, and span 0.02 eV, or 9% of r²SCAN+rVV10's value. RPBE, without dispersion, has the opposite sign to r²SCAN+rVV10.", "zero_point_term_to_add_eV": {"r²SCAN+rVV10": -0.02}}], "rate_constants": {"about": "log₁₀ of rates in s⁻¹ over one saddle at one site, by harmonic transition-state theory. Each takes its method's energies, and r²SCAN+rVV10's quantum vibrations of the atoms that the zero-point terms cover, with those under 50 cm⁻¹ raised to that. The spread is that of the methods with dispersion. It isn't the whole error, since tunnelling, other paths, anharmonic motion and the other atoms' entropy are left out. None is given where a barrier is too low for the theory, or from a molecule that the method binds by under 3kT. They haven't been checked against measurements, and aren't rates of growth or etching.", "tables": [{"of": "From the adsorbed complex over the saddle. The molecule can desorb instead, so this doesn't rank gases by how readily they react.", "rates": [{"celsius": 100, "log10_per_second": {"r²SCAN+rVV10": -2.7, "CCSD(T) on a cluster": -6.1, "HSE06-D3(BJ)": -4.3, "rev-vdW-DF2": -2.6, "RPBE": -4.7, "ωB97M-V on a cluster": -6.2}, "spread_in_decades": 3.6}, {"celsius": 200, "log10_per_second": {"r²SCAN+rVV10": 0.6, "CCSD(T) on a cluster": -2.1, "HSE06-D3(BJ)": -0.7, "rev-vdW-DF2": 0.7, "RPBE": -1.0, "ωB97M-V on a cluster": -2.2}, "spread_in_decades": 2.9}, {"celsius": 300, "log10_per_second": {"r²SCAN+rVV10": 2.7, "CCSD(T) on a cluster": 0.5, "HSE06-D3(BJ)": 1.7, "rev-vdW-DF2": 2.8, "RPBE": 1.4, "ωB97M-V on a cluster": 0.4}, "spread_in_decades": 2.4}, {"celsius": 400, "log10_per_second": {"r²SCAN+rVV10": 4.2, "CCSD(T) on a cluster": 2.3, "HSE06-D3(BJ)": 3.3, "rev-vdW-DF2": 4.3, "RPBE": 3.1, "ωB97M-V on a cluster": 2.3}, "spread_in_decades": 2.0}]}, {"of": "Backwards from the path's end over the saddle. The molecule can desorb instead, so this doesn't rank gases by how readily they react.", "rates": [{"celsius": 100, "log10_per_second": {"r²SCAN+rVV10": -8.9, "CCSD(T) on a cluster": -11.2, "HSE06-D3(BJ)": -9.2, "rev-vdW-DF2": -8.5, "RPBE": null, "ωB97M-V on a cluster": -10.9}, "spread_in_decades": 2.7}, {"celsius": 200, "log10_per_second": {"r²SCAN+rVV10": -4.8, "CCSD(T) on a cluster": -6.6, "HSE06-D3(BJ)": -5.0, "rev-vdW-DF2": -4.4, "RPBE": null, "ωB97M-V on a cluster": -6.3}, "spread_in_decades": 2.2}, {"celsius": 300, "log10_per_second": {"r²SCAN+rVV10": -2.1, "CCSD(T) on a cluster": -3.6, "HSE06-D3(BJ)": -2.3, "rev-vdW-DF2": -1.8, "RPBE": null, "ωB97M-V on a cluster": -3.3}, "spread_in_decades": 1.8}, {"celsius": 400, "log10_per_second": {"r²SCAN+rVV10": -0.2, "CCSD(T) on a cluster": -1.5, "HSE06-D3(BJ)": -0.3, "rev-vdW-DF2": 0.1, "RPBE": null, "ωB97M-V on a cluster": -1.3}, "spread_in_decades": 1.6}]}]}, "notes": ["HSE06-D3(BJ)'s exact exchange is on VASP's coarser grid (PRECFOCK = Fast). "], "states": {"about": "All of these are r²SCAN+rVV10's, unless a key names another method. An atom's number is its place in the cell, and a bonded neighbour is any atom within about 1.3 times the sum of the covalent radii, which at a saddle can be a mere contact. Energies count from the surface before the step, with any arriving gas far away. An imaginary wavenumber is from DFT's curvature along a direction that the optimiser's model gave, so its size is roughly a lower limit. Stiff vibrations are the harmonic ones above 1300 cm⁻¹, of the atoms around the reacting bonds alone. A slab's gap and edges are those of the whole thin slab at its k-points, surface states and underside included, so they aren't the material's own. Where a molecule has no bound empty level, its LUMO is a state of its box. The dipole is the whole cell's, and is positive where its positive end is on top. Bader's charges are from VASP's smooth valence density, in basins that critic2 found, and in tests lay up to 0.23 e from those of our DFT code (about 6% of Si's, and 10% of H's). ", "in_order": [{"state": "the surface before the step", "is": "a minimum", "lengths_Å": {"N109–H117": 1.01}, "stiff_vibrations_per_cm": [1559, 1594, 3431, 3468, 3578, 3613], "bonded_neighbours_Å": {"N97": "H105 1.01, H101 1.02, Si73 1.71", "N109": "H117 1.01, H113 1.02, Si81 1.71", "H117": "N109 1.01"}, "bader_charges_e": {"N97": -1.69, "N109": -1.69, "H117": 0.45}, "gap_eV": {"r²SCAN+rVV10": 5.43, "HSE06-D3(BJ)": 6.05}, "band_edges_from_the_vacuum_eV": {"r²SCAN+rVV10": {"highest_filled": -5.93, "lowest_empty": -0.5}, "HSE06-D3(BJ)": {"highest_filled": -6.7, "lowest_empty": -0.64}}, "dipole_e_Å": 1.29}, {"state": "the arriving gas", "is": "a molecule of InC₃H₉", "lengths_Å": {"In121–C122": 2.17}, "stiff_vibrations_per_cm": [1442, 1448, 3023, 3103, 3124], "bonded_neighbours_Å": {"In121": "C122 2.17, C126 2.17, C130 2.17", "C122": "H125 1.09, H124 1.09, H123 1.09, In121 2.17"}, "bader_charges_e": {"In121": 1.19, "C122": -0.32}, "homo_lumo_gap_eV": {"r²SCAN+rVV10": 4.72, "HSE06-D3(BJ)": 5.37}}, {"state": "the adsorbed complex", "is": "a minimum off the path, the lowest that was found with the gas whole, which may lie at another site", "energy_eV": -1.15, "lengths_Å": {"In121–C122": 2.2, "In121–N112": 2.38, "In121–Si84": 3.54}, "bonded_neighbours_Å": {"Si84": "O88 1.61, O79 1.62, O60 1.62, N112 1.74", "N112": "H116 1.02, H120 1.03, Si84 1.74, In121 2.38", "In121": "C126 2.19, C130 2.20, C122 2.20, N112 2.38", "C122": "H124 1.09, H125 1.09, H123 1.10, In121 2.20"}, "bader_charges_e": {"Si84": 3.21, "N112": -1.69, "In121": 1.27, "C122": -0.38, "sum over the atoms from the gas": -0.09}, "gap_eV": {"r²SCAN+rVV10": 4.41, "HSE06-D3(BJ)": 4.9}, "dipole_e_Å": 0.57, "other_bonds_since_the_reactants": "N112–In121 formed"}, {"state": "the path's start", "is": "a minimum", "energy_eV": -0.87, "lengths_Å": {"H117–C122": 2.62, "In121–N109": 2.45, "N109–H117": 1.02, "In121–C122": 2.2, "In121–N97": 4.29}}, {"state": "the saddle", "is": "a saddle", "energy_eV": 0.12, "lengths_Å": {"H117–C122": 1.47, "In121–N109": 2.29, "N109–H117": 1.29, "In121–C122": 2.49, "In121–N97": 3.84}, "angles_deg": {"N109–H117–C122": 169, "In121–C122–H117": 56, "H117–N109–In121": 64, "C122–In121–N109": 70}, "imaginary_wavenumber_per_cm": 1322, "bonded_neighbours_Å": {"N97": "H105 1.01, H101 1.02, Si73 1.71", "N109": "H113 1.02, H117 1.29, Si81 1.70, In121 2.29", "H117": "N109 1.29, In121 2.08", "In121": "H117 2.08, C130 2.14, C126 2.16, C122 2.49, N109 2.29", "C122": "H123 1.10, H125 1.10, H124 1.10, In121 2.49"}, "bader_charges_e": {"N97": -1.66, "N109": -1.74, "H117": 0.39, "In121": 1.33, "C122": -0.41}, "gap_eV": {"r²SCAN+rVV10": 4.12, "HSE06-D3(BJ)": 4.58}, "dipole_e_Å": 0.95}, {"state": "the path's end", "is": "a minimum", "energy_eV": -1.47, "lengths_Å": {"H117–C122": 1.09, "In121–N109": 2.12, "N109–H117": 3.48, "In121–C122": 4.74, "In121–N97": 3.51}, "bonded_neighbours_Å": {"N97": "H105 1.01, H101 1.02, Si73 1.71", "N109": "H113 1.02, Si81 1.68, In121 2.12", "H117": "C122 1.09", "In121": "N109 2.12, C130 2.15, C126 2.17", "C122": "H117 1.09, H124 1.09, H125 1.09, H123 1.09"}, "bader_charges_e": {"N97": -1.66, "N109": -1.8, "H117": 0.0, "In121": 1.37, "C122": 0.02}, "gap_eV": {"r²SCAN+rVV10": 4.55, "HSE06-D3(BJ)": 5.14}, "dipole_e_Å": 1.01}, {"state": "the surface after the step", "is": "a minimum", "lengths_Å": {"In121–N109": 2.12, "In121–N97": 3.51}, "stiff_vibrations_per_cm": [1580, 3409, 3514, 3560], "bonded_neighbours_Å": {"N97": "H105 1.01, H101 1.02, Si73 1.71", "N109": "H113 1.02, Si81 1.68, In121 2.12", "In121": "N109 2.12, C130 2.15, C126 2.17"}, "bader_charges_e": {"N97": -1.66, "N109": -1.8, "In121": 1.37}, "gap_eV": {"r²SCAN+rVV10": 4.55, "HSE06-D3(BJ)": 5.11}, "band_edges_from_the_vacuum_eV": {"r²SCAN+rVV10": {"highest_filled": -5.42, "lowest_empty": -0.88}, "HSE06-D3(BJ)": {"highest_filled": -6.09, "lowest_empty": -0.97}}, "dipole_e_Å": 1.04}, {"state": "the leaving gas", "is": "a molecule of CH₄", "lengths_Å": {"H117–C122": 1.09}, "bonded_neighbours_Å": {"H117": "C122 1.09", "C122": "H124 1.09, H117 1.09, H123 1.09, H125 1.09"}, "bader_charges_e": {"H117": -0.05, "C122": 0.07}, "homo_lumo_gap_eV": {"r²SCAN+rVV10": 9.68, "HSE06-D3(BJ)": 10.15}}]}, "structures": {"about": "Positions in Å of the reacting groups and the atoms that hold them, with the vacuum along +z. The slab is periodic in its plane, so two bonded atoms may be printed a cell apart. The minima and saddles are r²SCAN+rVV10's.", "the path's start": "Si73 5.03 7.38 12.38; Si81 5.14 12.33 12.78; N97 5.27 7.97 13.96; H101 5.03 8.92 14.19; H105 5.07 7.37 14.75; N109 4.79 11.79 14.41; H113 4.01 11.13 14.39; H117 4.41 12.58 14.92; In121 6.38 11.44 16.24; C122 5.38 13.08 17.30; H123 5.42 14.00 16.71; H124 5.87 13.29 18.26; H125 4.33 12.85 17.51; C126 5.82 9.43 16.91; H127 4.78 9.22 16.67; H128 5.91 9.41 18.00; H129 6.44 8.63 16.51; C130 8.31 11.99 15.37; H131 8.40 13.07 15.47; H132 9.14 11.52 15.90; H133 8.37 11.72 14.32", "the saddle": "Si73 5.02 7.39 12.37; Si81 5.13 12.27 12.81; N97 5.23 8.02 13.95; H101 4.93 8.98 14.09; H105 4.91 7.45 14.72; N109 4.94 11.62 14.37; H113 4.04 11.16 14.49; H117 5.09 12.39 15.39; In121 6.63 11.06 15.81; C122 5.42 13.08 16.64; H123 5.72 14.05 16.23; H124 6.05 12.93 17.54; H125 4.40 13.16 17.02; C126 5.83 9.45 16.99; H127 4.76 9.34 16.77; H128 5.94 9.66 18.05; H129 6.33 8.50 16.77; C130 8.46 12.02 15.24; H131 8.37 13.07 15.51; H132 9.32 11.56 15.74; H133 8.58 11.93 14.16", "the path's end": "Si73 5.02 7.41 12.35; Si81 5.14 12.19 12.83; N97 5.24 8.05 13.92; H101 4.95 9.02 14.03; H105 4.88 7.51 14.70; N109 5.12 11.38 14.30; H113 4.21 11.09 14.63; H117 5.11 14.86 14.43; In121 6.80 10.79 15.45; C122 4.74 15.05 15.43; H123 5.57 15.19 16.13; H124 4.15 14.19 15.75; H125 4.11 15.95 15.42; C126 6.03 9.48 17.00; H127 4.96 9.33 16.85; H128 6.17 9.92 18.00; H129 6.53 8.51 16.98; C130 8.45 12.17 15.30; H131 8.06 13.19 15.34; H132 9.18 12.02 16.10; H133 8.92 12.01 14.33"}, "run_times": ["search for the step's paths with the learned potential PET-MAD and D3(BJ) (133 atoms): 4,766 s on 16 vCPUs (AMD EPYC).", "first guesses at the step's saddles with the learned potential PET-MAD and D3(BJ) (133 atoms): 541 s on 16 vCPUs (AMD EPYC).", "searches for saddles and their ends with a learned potential, and not DFT, 3 runs (133 atoms): 42 to 229 s each on one shared H100.", "relaxations with a learned potential, and not DFT, 2 runs (128 to 133 atoms): 36 to 52 s each on one shared H100.", "checks of the proposed structures with the learned potential PET-MAD and D3(BJ), 2 runs (133 atoms): 56 to 212 s each on 8 vCPUs (AMD EPYC).", "search for the lowest product with the learned potential PET-MAD and D3(BJ) (133 atoms): 508 s on 16 vCPUs (Intel Xeon).", "single points of a molecule or a capped cluster in HSE06-D3(BJ), ωB97M-V, r²SCAN+rVV10, in a triple-zeta basis, in PySCF, 4 runs (5 to 29 atoms): 14 to 331 s each on 8 vCPUs (AMD EPYC).", "CCSD(T) of a molecule or a capped cluster in a triple-zeta basis, with MP2 in a quadruple-zeta one, in PySCF, 3 runs (5 to 21 atoms): 9 to 330 s each on 8 vCPUs (AMD EPYC).", "single points of a molecule or a capped cluster in HSE06-D3(BJ), ωB97M-V, r²SCAN+rVV10, in a triple-zeta basis, in PySCF, 3 runs (34 atoms): 231 to 297 s each on 16 vCPUs (AMD EPYC, Intel Xeon).", "CCSD(T) of a molecule or a capped cluster in a triple-zeta basis, with MP2 in a quadruple-zeta one, in PySCF, in which at least one calculation stopped for want of memory, 3 runs (34 atoms): 109 to 121 s each on 16 vCPUs (AMD EPYC, Intel Xeon).", "CCSD(T) of a molecule or a capped cluster in a triple-zeta basis, with MP2 in a quadruple-zeta one, in PySCF, 3 runs (34 atoms): 2,223 to 3,160 s each on 32 vCPUs (AMD EPYC, Intel Xeon).", "CCSD(T) of a molecule or a capped cluster in a triple-zeta basis, with MP2 in a quadruple-zeta one, in PySCF (29 atoms): 1,932 s on 16 vCPUs (Intel Xeon)."]}